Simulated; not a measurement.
{"formula": "Y2MnIr3Ge4", "space_group": "P-4m2", "property": "electric field gradients and quadrupole couplings", "method": {"name": "r²SCAN", "program": "dft", "known_error": "These runs use the DFT code's usual PAW data, as the ground state did."}, "notes": ["The gradients are for atoms at rest. Vzz is the tensor's principal value of largest size. A coupling is the size of eQVzz/h, for the isotope's tabulated quadrupole moment Q (Stone, IAEA, INDC(NDS)-0833, 2021). A site's number counts its element's sites in the structure's order.", "Spin–orbit coupling is left out, which can move the gradients at and beside Ir. In our tests it moved some heavy elements' by next to nothing, and Bi's in Bi₂Se₃ by over half.", "The remaining notes are on the crystal's structure and ground state.", "r²SCAN can give a metal moments that are too large, or that the real one lacks, and can choose the wrong order."], "caution": "Some of these results are doubtful; see the notes after them.", "structure": {"cell": {"a": 4.137, "c": 10.442}, "sites": [["Y", "2g", 0, 0.5, 0.2542], ["Mn", "1a", 0, 0, 0], ["Ir", "1b", 0.5, 0.5, 0], ["Ir", "2g", 0, 0.5, 0.6277], ["Ge", "1c", 0.5, 0.5, 0.5], ["Ge", "1d", 0, 0, 0.5], ["Ge", "2g", 0, 0.5, 0.8601]], "relaxed_in": "r²SCAN", "starting_structure": "a calculated one from the Alexandria database"}, "values": {"sites": {"Y": {"Vzz_1e21_V_per_m2": 3.5, "asymmetry": 0.07}, "Mn": {"Vzz_1e21_V_per_m2": 1.28, "asymmetry": 0.51, "isotope": "55Mn", "quadrupole_coupling_size_MHz": 10.2, "highest_NQR_line_MHz": 2.94}, "Ir1": {"Vzz_1e21_V_per_m2": 2.7, "asymmetry": 0.57, "Vzz_axis": "along c", "isotope": "191Ir", "quadrupole_coupling_size_MHz": 53.2, "highest_NQR_line_MHz": 28.0}, "Ir2": {"Vzz_1e21_V_per_m2": -3.39, "asymmetry": 0.09, "Vzz_axis": "along c (towards a neighbouring Ge)", "isotope": "191Ir", "quadrupole_coupling_size_MHz": 66.8, "highest_NQR_line_MHz": 33.5}, "Ge1": {"Vzz_1e21_V_per_m2": -3.85, "asymmetry": 0.19, "isotope": "73Ge", "quadrupole_coupling_size_MHz": 18.3, "highest_NQR_line_MHz": 3.03}, "Ge2": {"Vzz_1e21_V_per_m2": -4.19, "asymmetry": 0.03, "isotope": "73Ge", "quadrupole_coupling_size_MHz": 19.8, "highest_NQR_line_MHz": 3.31}, "Ge3": {"Vzz_1e21_V_per_m2": -2.97, "asymmetry": 0.28, "isotope": "73Ge", "quadrupole_coupling_size_MHz": 14.1, "highest_NQR_line_MHz": 2.33}}}, "ground_state": {"method": "r²SCAN", "program": "dft", "energy_above_hull_meV_per_atom": 43, "magnetic_order": "antiferromagnetic"}, "notes_on_the_results": {"notes": ["At Ir2, a coarser mesh of k-points changes the gradient by 7%.", "By Löwdin's projections in the DFT code, Ir1's d orbitals hold 8.12 electrons, and dxy + dx²−y² − (dxz + dyz)/2 − dz² is +0.01, with z along the axis of Vzz; Ir2's d orbitals hold 8.16 electrons, and dxy + dx²−y² − (dxz + dyz)/2 − dz² is −0.03, with z along the axis of Vzz. These counts move charge from anions to cations, so they compare only between sites with like neighbours, and to about 0.03 electron. A positive imbalance makes Vzz more positive, but uneven p orbitals, which aren't counted, often outweigh it.", "The gradient at Ir1 and Ir2 is less sure than the known error says.", "At Y, Mn, Ge1, Ge2 and Ge3, a coarser mesh of k-points may change the gradient by up to a quarter, or by 0.04 × 10²¹ V/m² where it is small.", "The gradients are those of the magnetic state, whose order, uneven filling of the orbitals or slight distortion can give a site a gradient or an asymmetry that the structure's symmetry forbids. Where it makes a site's atoms differ, the largest is given. Vzz runs from −3.39 to −2.88 at Ir2. An NQR line leaves out the hyperfine field of that order, which would split it."]}, "run_times": {"this_property": ["r²SCAN single point with electric field gradients (20 atoms, 540 k-points, spin-polarised): 2.5 min on 16 vCPUs (Intel Xeon).", "r²SCAN single point with electric field gradients on a coarser k-mesh as a check (20 atoms, 240 k-points, spin-polarised): 2.8 min on 16 vCPUs (Intel Xeon).", "r²SCAN single point (20 atoms, 240 k-points, spin-polarised): 2.4 min on 16 vCPUs (AMD EPYC).", "Together these used 2.0 vCPU-hours."]}}